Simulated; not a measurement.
{"material": "amorphous BaO on InGaAs₂", "family": "amorphous insulators on silicon, germanium and other cubic channels", "design": {"channel": "InGaAs2", "host": "Ba", "guest": null, "share": 0.3, "nitrogen": 0}, "what": "one periodic stack of amorphous BaO and InGaAs₂(001), with two interfaces", "formula": "Ba61Ga24In24As40O73", "method": "A stack is periodic, with two abrupt interfaces on InGaAs₂(001), and has no native oxide, interlayer, hydrogen or fixed charge. Both of the channel's faces end in Ga and In. The insulator has just enough extra anions to take the electrons of the faces' cut bonds. The channel is an unstrained, ordered cell of eight atoms, and not a random alloy. The insulator was melted and quenched between the faces by the learned potential PET-MAD, with every mass set to 25 u, under restraints that keep the channel whole, its back bonds free of anions, the anions apart and the film unpolarised. Then r²SCAN relaxed it for up to about eight steps at one k-point, with the channel's inner planes held, and lined up the two sides by the potentials at their atoms. The insulator's edges are medians over 6 cells of the glass alone, which PET-MAD quenched and r²SCAN relaxed. They are from PBE0 with 1/ε∞ of exact exchange, in one snapshot of PET-MAD's zero-point and 300 K vibrations. The channel's edges are HSE06's at r²SCAN's lattice, with the valence edge raised as spin–orbit coupling raises r²SCAN's. The code is our DFT code, but for the channel's lattice and spin–orbit shift and the glass's ε∞, which are VASP's.", "check_against_measurements": {"summary": "This method failed its check, against internal photoemission from one group on 12 channels and photoemission from seven groups on silicon. Between channels, a change in the insulator's conduction edge over the channel's valence edge was 0.68 eV off (root mean square), where 0.5 was allowed and predicting no change gives 0.70. A change of insulator was 0.69 eV off for electrons, against 0.64, and 0.87 for holes, against 0.92. Without silica, both were about twice as far off as predicting no change. Against internal photoemission, the conduction edges of insulators other than silica lay 0.5 eV too low on silicon, on average, and 0.5 eV too high on germanium. Barriers for holes were 0.7 eV too high on average, and Al₂O₃'s and HfO₂'s on silicon 0.9 to 2.3 eV too high. Nine of the alloy channels weren't compared, SiGe among them. The channel's gap, which the barrier for electrons subtracts, is unchecked, as are the density, the permittivity and the bonds.", "properties": {}}, "caveats": ["The potential feels no long-range field, and it sets where the ions near the interface end up, and so the interface's dipole. Melting eight pairs again in r²SCAN moved their mean barriers by up to 0.7 eV, and the standard errors leave that out.", "A stack has a gap if r²SCAN gives it over 0.3 eV at its one k-point. The others are averaged in, and the mean is unsound if they are the majority.", "By our own rule, a cell is partly crystallised if its cations' strongest Bragg peak is over half a perfect crystal's. Glassy ones have 0.15 to 0.4 of it, and some lie between.", "The hybrid's gaps of these glasses can miss those of real films by about 2 eV either way. Silica's is 9.9 eV against a measured 8.9 (Afanas'ev and Stesmans, 2000)."], "this_stack": {"electron_barrier_ev": 1.816, "hole_barrier_ev": 1.36, "r2scan_gap_at_one_k_point_ev": 1.563}, "mean_of_all_stacks": {"electron_barrier_ev": 1.873, "hole_barrier_ev": 1.303, "percent_with_a_gap": 100.0}, "partly_crystallised": false, "strongest_bragg_peak_of_the_cations": 0.397, "mean_atom_of_the_channel_faces": {"bonds_to_insulator_anions": 2.0, "bonds_to_insulator_cations": 0.0, "bonds_along_the_face": 0.0, "share_with_under_four_bonds": 0.0}, "largest_force_left_ev_angstrom": 0.415, "quench_ps": 13.8, "structure_from_learned_potential": {"lattice_angstrom": [[11.782, 0.0, 0.0], [0.0, 11.782, 0.0], [0.0, 0.0, 41.04]], "sites_fractional": [["Ga", 0.023, 0.0214, 0.3589], ["In", 0.2486, 0.2453, 0.3583], ["Ga", 0.9922, 0.4939, 0.3586], ["In", 0.2681, 0.7632, 0.3567], ["Ga", 0.4884, 0.9942, 0.3567], ["In", 0.7654, 0.2711, 0.3567], ["Ga", 0.5234, 0.518, 0.3598], ["In", 0.7494, 0.7401, 0.3576], ["As", 0.1205, 0.38, 0.3241], ["As", 0.3903, 0.1326, 0.3219], ["As", 0.1129, 0.8727, 0.324], ["As", 0.3925, 0.6248, 0.3232], ["As", 0.6114, 0.3749, 0.3234], ["As", 0.8891, 0.1281, 0.3234], ["As", 0.6211, 0.8781, 0.3238], ["As", 0.8934, 0.6294, 0.3223], ["Ga", 0.0031, 0.2529, 0.287], ["In", 0.2507, 0.0014, 0.2878], ["Ga", 0.0026, 0.7527, 0.2861], ["In", 0.2538, 0.5033, 0.2871], ["Ga", 0.5019, 0.2524, 0.2858], ["In", 0.7539, 0.0036, 0.2871], ["Ga", 0.5031, 0.7524, 0.2868], ["In", 0.7515, 0.5021, 0.2876], ["As", 0.1151, 0.125, 0.2512], ["As", 0.385, 0.375, 0.2512], ["As", 0.1151, 0.625, 0.2512], ["As", 0.385, 0.875, 0.2512], ["As", 0.6151, 0.125, 0.2512], ["As", 0.885, 0.375, 0.2512], ["As", 0.6151, 0.625, 0.2512], ["As", 0.885, 0.875, 0.2512], ["Ga", 0.0, 0.0, 0.2153], ["In", 0.25, 0.25, 0.2153], ["Ga", 0.0, 0.5, 0.2153], ["In", 0.25, 0.75, 0.2153], ["Ga", 0.5, 0.0, 0.2153], ["In", 0.75, 0.25, 0.2153], ["Ga", 0.5, 0.5, 0.2153], ["In", 0.75, 0.75, 0.2153], ["As", 0.1151, 0.375, 0.1794], ["As", 0.385, 0.125, 0.1794], ["As", 0.1151, 0.875, 0.1794], ["As", 0.385, 0.625, 0.1794], ["As", 0.6151, 0.375, 0.1794], ["As", 0.885, 0.125, 0.1794], ["As", 0.6151, 0.875, 0.1794], ["As", 0.885, 0.625, 0.1794], ["Ga", 0.0, 0.25, 0.1435], ["In", 0.25, 0.0, 0.1435], ["Ga", 0.0, 0.75, 0.1435], ["In", 0.25, 0.5, 0.1435], ["Ga", 0.5, 0.25, 0.1435], ["In", 0.75, 0.0, 0.1435], ["Ga", 0.5, 0.75, 0.1435], ["In", 0.75, 0.5, 0.1435], ["As", 0.1151, 0.125, 0.1077], ["As", 0.385, 0.375, 0.1077], ["As", 0.1151, 0.625, 0.1077], ["As", 0.385, 0.875, 0.1077], ["As", 0.6151, 0.125, 0.1077], ["As", 0.885, 0.375, 0.1077], ["As", 0.6151, 0.625, 0.1077], ["As", 0.885, 0.875, 0.1077], ["Ga", 0.9983, 0.997, 0.0716], ["In", 0.2515, 0.2528, 0.072], ["Ga", 0.0031, 0.4986, 0.0717], ["In", 0.2458, 0.7527, 0.0702], ["Ga", 0.5001, 0.9996, 0.0722], ["In", 0.7502, 0.2492, 0.0712], ["Ga", 0.4971, 0.5076, 0.071], ["In", 0.7479, 0.749, 0.0694], ["As", 0.1264, 0.3817, 0.0346], ["As", 0.3876, 0.1274, 0.0371], ["As", 0.1027, 0.8721, 0.0331], ["As", 0.3816, 0.6339, 0.0319], ["As", 0.616, 0.3824, 0.0354], ["As", 0.8892, 0.1224, 0.0354], ["As", 0.6089, 0.8813, 0.033], ["As", 0.8865, 0.615, 0.0341], ["Ga", 0.0234, 0.2394, 0.0022], ["In", 0.2368, 0.017, 0.0039], ["Ga", 0.9966, 0.7322, 0.9952], ["In", 0.2292, 0.5274, 0.9951], ["Ga", 0.5076, 0.2469, 0.0015], ["In", 0.7322, 0.0248, 0.9996], ["Ga", 0.4629, 0.7962, 0.996], ["In", 0.7935, 0.4499, 0.9999], ["O", 0.5998, 0.196, 0.9032], ["O", 0.5858, 0.5468, 0.8069], ["O", 0.6391, 0.6121, 0.3728], ["O", 0.1168, 0.1342, 0.9803], ["O", 0.2864, 0.2651, 0.4072], ["O", 0.9694, 0.9899, 0.3996], ["O", 0.4232, 0.6496, 0.6095], ["Ba", 0.7459, 0.7881, 0.4824], ["Ba", 0.3669, 0.8465, 0.7797], ["O", 0.5445, 0.9143, 0.8945], ["Ba", 0.7682, 0.239, 0.9385], ["O", 0.0452, 0.6975, 0.6111], ["Ba", 0.5001, 0.7525, 0.4081], ["Ba", 0.8924, 0.3344, 0.6904], ["O", 0.6881, 0.3235, 0.6699], ["O", 0.5493, 0.2928, 0.4718], ["Ba", 0.0769, 0.4836, 0.7511], ["Ba", 0.2698, 0.2182, 0.4917], ["Ba", 0.0105, 0.9185, 0.858], ["Ba", 0.329, 0.9979, 0.6683], ["Ba", 0.5708, 0.6406, 0.7501], ["Ba", 0.2463, 0.7755, 0.614], ["Ba", 0.7128, 0.796, 0.9311], ["Ba", 0.0052, 0.5307, 0.4745], ["O", 0.0912, 0.1185, 0.5157], ["Ba", 0.782, 0.5237, 0.5464], ["Ba", 0.2752, 0.2203, 0.8101], ["Ba", 0.7781, 0.9162, 0.5741], ["O", 0.6123, 0.258, 0.7602], ["O", 0.4337, 0.294, 0.9655], ["O", 0.7094, 0.7213, 0.5945], ["Ba", 0.2773, 0.5284, 0.5361], ["O", 0.5351, 0.5185, 0.5342], ["O", 0.3787, 0.8926, 0.369], ["Ba", 0.017, 0.0773, 0.6355], ["Ba", 0.7826, 0.5265, 0.4161], ["Ba", 0.6153, 0.0726, 0.7866], ["Ba", 0.2723, 0.7675, 0.4755], ["Ba", 0.5303, 0.3421, 0.7112], ["O", 0.7621, 0.0189, 0.4659], ["O", 0.352, 0.8994, 0.9789], ["O", 0.0308, 0.5443, 0.3992], ["Ba", 0.852, 0.6527, 0.6334], ["O", 0.2498, 0.3268, 0.5452], ["O", 0.7637, 0.3157, 0.5405], ["Ba", 0.6292, 0.1159, 0.6605], ["Ba", 0.3765, 0.5541, 0.8189], ["O", 0.5717, 0.8352, 0.7781], ["Ba", 0.5191, 0.7145, 0.5584], ["O", 0.2909, 0.4045, 0.6418], ["O", 0.4463, 0.0891, 0.8232], ["O", 0.9227, 0.335, 0.9797], ["O", 0.8805, 0.3942, 0.3713], ["Ba", 0.968, 0.5104, 0.9368], ["Ba", 0.518, 0.2632, 0.413], ["Ba", 0.5347, 0.3009, 0.5387], ["O", 0.7791, 0.5713, 0.4764], ["O", 0.7416, 0.4717, 0.952], ["O", 0.0906, 0.1155, 0.8194], ["O", 0.8656, 0.4768, 0.6063], ["Ba", 0.2543, 0.3428, 0.914], ["O", 0.2964, 0.5331, 0.4743], ["O", 0.4707, 0.4861, 0.4006], ["Ba", 0.0197, 0.295, 0.5455], ["Ba", 0.9682, 0.2414, 0.8569], ["O", 0.3371, 0.3596, 0.8544], ["Ba", 0.9962, 0.9838, 0.9434], ["O", 0.1562, 0.887, 0.9016], ["O", 0.0479, 0.3747, 0.9007], ["Ba", 0.0207, 0.7688, 0.4084], ["Ba", 0.5377, 0.7456, 0.652], ["O", 0.9259, 0.0801, 0.8917], ["Ba", 0.9794, 0.9764, 0.4833], ["O", 0.5995, 0.9142, 0.5411], ["O", 0.2583, 0.7256, 0.4058], ["Ba", 0.2985, 0.6051, 0.6982], ["Ba", 0.2559, 0.4974, 0.4155], ["Ba", 0.4974, 0.0334, 0.5846], ["O", 0.3892, 0.7639, 0.8337], ["O", 0.1101, 0.6445, 0.9762], ["O", 0.7862, 0.7655, 0.4065], ["O", 0.5164, 0.7256, 0.9598], ["O", 0.5052, 0.5644, 0.6915], ["O", 0.1383, 0.1155, 0.3708], ["Ba", 0.7403, 0.3729, 0.7908], ["Ba", 0.5216, 0.9963, 0.4893], ["O", 0.7424, 0.1981, 0.8269], ["Ba", 0.7684, 0.2833, 0.6048], ["O", 0.0626, 0.2577, 0.6079], ["O", 0.293, 0.5208, 0.9476], ["O", 0.5241, 0.0419, 0.3978], ["O", 0.3256, 0.7859, 0.6741], ["Ba", 0.2636, 0.7499, 0.9374], ["O", 0.8914, 0.8549, 0.5269], ["O", 0.6311, 0.1648, 0.9855], ["Ba", 0.5406, 0.2792, 0.8532], ["O", 0.5434, 0.2403, 0.6001], ["O", 0.0547, 0.7692, 0.4665], ["O", 0.4228, 0.1829, 0.6853], ["O", 0.0377, 0.5157, 0.5332], ["O", 0.8007, 0.8306, 0.8664], ["O", 0.3031, 0.9905, 0.4711], ["Ba", 0.527, 0.5246, 0.4742], ["O", 0.2478, 0.0101, 0.608], ["O", 0.7521, 0.0012, 0.9496], ["O", 0.8106, 0.0768, 0.6212], ["O", 0.1865, 0.3085, 0.7557], ["O", 0.357, 0.6436, 0.7597], ["O", 0.9166, 0.7829, 0.9607], ["O", 0.0696, 0.472, 0.6914], ["Ba", 0.3644, 0.9405, 0.8664], ["Ba", 0.6212, 0.7526, 0.8364], ["Ba", 0.5053, 0.061, 0.9421], ["Ba", 0.0869, 0.4718, 0.6251], ["Ba", 0.0229, 0.1675, 0.7579], ["Ba", 0.0383, 0.7215, 0.5484], ["O", 0.5104, 0.9511, 0.6421], ["O", 0.4041, 0.113, 0.533], ["Ba", 0.4888, 0.4493, 0.6312], ["Ba", 0.7484, 0.0033, 0.4072], ["Ba", 0.9889, 0.2469, 0.4096], ["Ba", 0.2826, 0.2359, 0.5988], ["Ba", 0.5153, 0.5033, 0.962], ["Ba", 0.2208, 0.2844, 0.6916], ["O", 0.0369, 0.1641, 0.6928], ["O", 0.9585, 0.3273, 0.4616], ["O", 0.525, 0.764, 0.4662], ["Ba", 0.7685, 0.2417, 0.4797], ["Ba", 0.7184, 0.0313, 0.8736], ["O", 0.2549, 0.7663, 0.5418], ["Ba", 0.2304, 0.988, 0.5428], ["O", 0.7467, 0.2307, 0.4054], ["O", 0.9154, 0.3535, 0.753], ["Ba", 0.2843, 0.0247, 0.4129]]}, "structure_after_r2scan": {"lattice_angstrom": [[11.782, 0.0, 0.0], [0.0, 11.782, 0.0], [0.0, 0.0, 41.04]], "sites_fractional": [["Ga", 0.0199, 0.0178, 0.3583], ["In", 0.2455, 0.2429, 0.358], ["Ga", 0.989, 0.4876, 0.3587], ["In", 0.2675, 0.7623, 0.3566], ["Ga", 0.4866, 0.9907, 0.3556], ["In", 0.7619, 0.2688, 0.3576], ["Ga", 0.5214, 0.5129, 0.3603], ["In", 0.7412, 0.7357, 0.359], ["As", 0.1169, 0.3766, 0.323], ["As", 0.3914, 0.1341, 0.322], ["As", 0.1122, 0.871, 0.3231], ["As", 0.3904, 0.6212, 0.3236], ["As", 0.6131, 0.3752, 0.3227], ["As", 0.8843, 0.1257, 0.3237], ["As", 0.6178, 0.8725, 0.3227], ["As", 0.8918, 0.6302, 0.3236], ["Ga", 0.0011, 0.2502, 0.2871], ["In", 0.2509, 0.0014, 0.2883], ["Ga", 0.001, 0.7516, 0.2862], ["In", 0.2514, 0.5014, 0.2872], ["Ga", 0.5028, 0.2536, 0.2858], ["In", 0.7506, 0.0005, 0.2872], ["Ga", 0.5014, 0.7495, 0.2868], ["In", 0.7525, 0.5025, 0.288], ["As", 0.1151, 0.125, 0.2512], ["As", 0.385, 0.375, 0.2512], ["As", 0.1151, 0.625, 0.2512], ["As", 0.385, 0.875, 0.2512], ["As", 0.6151, 0.125, 0.2512], ["As", 0.885, 0.375, 0.2512], ["As", 0.6151, 0.625, 0.2512], ["As", 0.885, 0.875, 0.2512], ["Ga", 0.0, 0.0, 0.2153], ["In", 0.25, 0.25, 0.2153], ["Ga", 0.0, 0.5, 0.2153], ["In", 0.25, 0.75, 0.2153], ["Ga", 0.5, 0.0, 0.2153], ["In", 0.75, 0.25, 0.2153], ["Ga", 0.5, 0.5, 0.2153], ["In", 0.75, 0.75, 0.2153], ["As", 0.1151, 0.375, 0.1794], ["As", 0.385, 0.125, 0.1794], ["As", 0.1151, 0.875, 0.1794], ["As", 0.385, 0.625, 0.1794], ["As", 0.6151, 0.375, 0.1794], ["As", 0.885, 0.125, 0.1794], ["As", 0.6151, 0.875, 0.1794], ["As", 0.885, 0.625, 0.1794], ["Ga", 0.0, 0.25, 0.1435], ["In", 0.25, 0.0, 0.1435], ["Ga", 0.0, 0.75, 0.1435], ["In", 0.25, 0.5, 0.1435], ["Ga", 0.5, 0.25, 0.1435], ["In", 0.75, 0.0, 0.1435], ["Ga", 0.5, 0.75, 0.1435], ["In", 0.75, 0.5, 0.1435], ["As", 0.1151, 0.125, 0.1077], ["As", 0.385, 0.375, 0.1077], ["As", 0.1151, 0.625, 0.1077], ["As", 0.385, 0.875, 0.1077], ["As", 0.6151, 0.125, 0.1077], ["As", 0.885, 0.375, 0.1077], ["As", 0.6151, 0.625, 0.1077], ["As", 0.885, 0.875, 0.1077], ["Ga", 0.9994, 0.9964, 0.0718], ["In", 0.253, 0.2509, 0.0721], ["Ga", 0.0032, 0.4976, 0.0717], ["In", 0.2466, 0.7513, 0.0703], ["Ga", 0.5013, 0.9977, 0.0719], ["In", 0.7497, 0.2495, 0.0714], ["Ga", 0.4969, 0.5078, 0.0709], ["In", 0.7482, 0.748, 0.0693], ["As", 0.1259, 0.3789, 0.0354], ["As", 0.3888, 0.1253, 0.0375], ["As", 0.1031, 0.8707, 0.034], ["As", 0.3811, 0.6306, 0.0326], ["As", 0.6159, 0.3827, 0.0361], ["As", 0.8889, 0.1217, 0.0366], ["As", 0.6099, 0.8785, 0.0329], ["As", 0.8839, 0.6112, 0.0348], ["Ga", 0.0223, 0.2373, 0.0031], ["In", 0.2379, 0.0143, 0.0044], ["Ga", 0.998, 0.7277, 0.9973], ["In", 0.2298, 0.5203, 0.9954], ["Ga", 0.5105, 0.245, 0.0025], ["In", 0.7336, 0.0256, 0.0], ["Ga", 0.4617, 0.7906, 0.9964], ["In", 0.7919, 0.4463, 0.9995], ["O", 0.6098, 0.1919, 0.9027], ["O", 0.5816, 0.5391, 0.813], ["O", 0.626, 0.6161, 0.3752], ["O", 0.1164, 0.1319, 0.9815], ["O", 0.2651, 0.269, 0.4075], ["O", 0.9835, 0.9758, 0.3999], ["O", 0.4295, 0.6347, 0.6141], ["Ba", 0.7501, 0.7793, 0.4781], ["Ba", 0.364, 0.8367, 0.7872], ["O", 0.5508, 0.9073, 0.8992], ["Ba", 0.7829, 0.2345, 0.9361], ["O", 0.042, 0.6701, 0.6117], ["Ba", 0.5101, 0.7804, 0.4104], ["Ba", 0.8718, 0.3395, 0.6907], ["O", 0.6707, 0.2865, 0.6881], ["O", 0.5337, 0.2842, 0.474], ["Ba", 0.0607, 0.4633, 0.7582], ["Ba", 0.2723, 0.2047, 0.4914], ["Ba", 0.0128, 0.9094, 0.8592], ["Ba", 0.3136, 0.9858, 0.6706], ["Ba", 0.5559, 0.6197, 0.7548], ["Ba", 0.2406, 0.7567, 0.6151], ["Ba", 0.7126, 0.7915, 0.9326], ["Ba", 0.9978, 0.5256, 0.4718], ["O", 0.0943, 0.1039, 0.5127], ["Ba", 0.7701, 0.5121, 0.538], ["Ba", 0.2691, 0.1907, 0.8089], ["Ba", 0.7721, 0.9165, 0.5701], ["O", 0.5553, 0.2569, 0.7797], ["O", 0.4336, 0.2887, 0.9666], ["O", 0.7469, 0.6951, 0.5773], ["Ba", 0.2758, 0.5255, 0.5368], ["O", 0.5085, 0.5059, 0.5338], ["O", 0.3699, 0.8978, 0.3682], ["Ba", 0.0021, 0.0703, 0.6369], ["Ba", 0.7396, 0.4832, 0.4167], ["Ba", 0.6079, 0.0563, 0.787], ["Ba", 0.2576, 0.7609, 0.4759], ["Ba", 0.5037, 0.317, 0.7223], ["O", 0.7471, 0.0106, 0.4653], ["O", 0.3523, 0.896, 0.9803], ["O", 0.0443, 0.5226, 0.399], ["Ba", 0.8412, 0.6552, 0.6295], ["O", 0.2281, 0.326, 0.5419], ["O", 0.7528, 0.2961, 0.5398], ["Ba", 0.6164, 0.1087, 0.6598], ["Ba", 0.3712, 0.5362, 0.8246], ["O", 0.5676, 0.8175, 0.7817], ["Ba", 0.5288, 0.6983, 0.5627], ["O", 0.2719, 0.3669, 0.6403], ["O", 0.4413, 0.0495, 0.8251], ["O", 0.9226, 0.3342, 0.9808], ["O", 0.8744, 0.394, 0.3724], ["Ba", 0.9637, 0.5161, 0.9361], ["Ba", 0.4971, 0.2392, 0.4157], ["Ba", 0.5239, 0.2892, 0.5419], ["O", 0.7657, 0.5557, 0.4737], ["O", 0.7444, 0.4722, 0.9518], ["O", 0.0844, 0.0854, 0.8199], ["O", 0.8521, 0.4542, 0.6273], ["Ba", 0.2347, 0.3274, 0.9154], ["O", 0.2845, 0.538, 0.4732], ["O", 0.481, 0.4589, 0.4002], ["Ba", 0.0092, 0.2839, 0.5373], ["Ba", 0.9662, 0.2272, 0.8539], ["O", 0.3235, 0.3278, 0.8576], ["Ba", 0.9965, 0.9765, 0.944], ["O", 0.1572, 0.8821, 0.9048], ["O", 0.0294, 0.3685, 0.9008], ["Ba", 0.007, 0.7519, 0.4058], ["Ba", 0.5097, 0.729, 0.6621], ["O", 0.9273, 0.0755, 0.8923], ["Ba", 0.9755, 0.9734, 0.4796], ["O", 0.5789, 0.9062, 0.5465], ["O", 0.2462, 0.7367, 0.4058], ["Ba", 0.2721, 0.5959, 0.7077], ["Ba", 0.2635, 0.5018, 0.4138], ["Ba", 0.479, 0.0241, 0.5889], ["O", 0.3917, 0.7443, 0.8409], ["O", 0.1108, 0.6397, 0.9785], ["O", 0.7689, 0.781, 0.4069], ["O", 0.5085, 0.7132, 0.9608], ["O", 0.4735, 0.5364, 0.6988], ["O", 0.1286, 0.1199, 0.369], ["Ba", 0.7243, 0.3596, 0.7955], ["Ba", 0.5139, 0.9808, 0.4924], ["O", 0.7514, 0.1714, 0.8256], ["Ba", 0.7794, 0.2691, 0.6018], ["O", 0.0297, 0.2442, 0.6029], ["O", 0.2858, 0.509, 0.9476], ["O", 0.5376, 0.0236, 0.3963], ["O", 0.3083, 0.77, 0.6775], ["Ba", 0.2643, 0.7418, 0.9393], ["O", 0.8927, 0.8644, 0.5238], ["O", 0.6355, 0.1662, 0.9865], ["Ba", 0.5246, 0.2518, 0.8507], ["O", 0.543, 0.2317, 0.605], ["O", 0.0398, 0.7594, 0.4634], ["O", 0.4067, 0.1574, 0.6955], ["O", 0.9911, 0.5103, 0.531], ["O", 0.8049, 0.8176, 0.8721], ["O", 0.3086, 0.9821, 0.4677], ["Ba", 0.5115, 0.5207, 0.4745], ["O", 0.2333, 0.9945, 0.6089], ["O", 0.7579, 0.0012, 0.9509], ["O", 0.7989, 0.0603, 0.6219], ["O", 0.1614, 0.2838, 0.7608], ["O", 0.347, 0.6317, 0.7682], ["O", 0.9177, 0.7791, 0.9631], ["O", 0.0806, 0.462, 0.6997], ["Ba", 0.3667, 0.9231, 0.8722], ["Ba", 0.6202, 0.7392, 0.8395], ["Ba", 0.5109, 0.0649, 0.9423], ["Ba", 0.0717, 0.4527, 0.6279], ["Ba", 0.9943, 0.1523, 0.7587], ["Ba", 0.0139, 0.7111, 0.5495], ["O", 0.493, 0.9308, 0.6457], ["O", 0.3855, 0.1047, 0.5368], ["Ba", 0.4712, 0.4237, 0.6383], ["Ba", 0.7563, 0.0105, 0.4063], ["Ba", 0.0107, 0.2656, 0.4108], ["Ba", 0.2517, 0.2219, 0.5946], ["Ba", 0.5137, 0.4906, 0.9572], ["Ba", 0.2047, 0.271, 0.6957], ["O", 0.0172, 0.1617, 0.6945], ["O", 0.9513, 0.3128, 0.4642], ["O", 0.5245, 0.7566, 0.4685], ["Ba", 0.753, 0.2305, 0.4788], ["Ba", 0.7217, 0.0201, 0.8742], ["O", 0.2319, 0.7498, 0.5425], ["Ba", 0.2142, 0.9704, 0.5449], ["O", 0.727, 0.2436, 0.4064], ["O", 0.8935, 0.3437, 0.7568], ["Ba", 0.2459, 0.9966, 0.4119]]}, "definitions": "The barrier for holes is the channel's valence edge less the insulator's, and that for electrons is the insulator's conduction edge less the channel's. By our own rule, the glass's valence edge passes over one filled level for every 20 anions, which in oxides usually puts it 0.2 to 0.7 eV under the highest, and with nitrogen can put it further. Its conduction edge passes over up to as many empty levels that are spread over fewer than ten atoms.", "run_times": ["r²SCAN and HSE06 on the channel's crystal in our DFT code (8 atoms): 279 s on 16 vCPUs (AMD EPYC).", "melt, quench and vibrations of the glass with PET-MAD, 6 runs (88 atoms): 935 to 1,506 s each on 4 vCPUs (AMD EPYC).", "r²SCAN relaxation of the glass in our DFT code, 6 runs (88 atoms): 201 to 2,735 s each on 16 vCPUs (AMD EPYC, Intel Xeon).", "levels of the glass in our DFT code, once with HSE06 and twice with dielectric-dependent PBE0, 6 runs (88 atoms): 299 to 526 s each on 16 vCPUs (AMD EPYC, Intel Xeon).", "melt and quench of the insulator on the channel with PET-MAD, 10 runs (222 atoms): 567 to 1,236 s each on 16 vCPUs (AMD EPYC, Intel Xeon).", "r²SCAN relaxation of the stack in our DFT code, 10 runs (222 atoms): 486 to 791 s each on 16 vCPUs (AMD EPYC, Intel Xeon)."]}